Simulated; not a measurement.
{"material": "amorphous Si₂₁S₅₈Se₂₁", "nominal_atomic_percent": {"S": 58.0, "Se": 21.0, "Si": 21.0}, "how_its_cells_were_made": "A learned potential (a NEP) cooled 6 melts of about 100 atoms (starting temperature 1200 K) at 0.7 K/ps, under 0.3 GPa, and another, PET-MAD, annealed them. VASP, in r²SCAN+rVV10 without spin, then relaxed each glass's atoms and volume at 0 K. The melts were cooled under a load, which was chosen to bring six trial glasses near their measured densities. So fast a quench leaves more disorder than a real glass has, and the composition may really crystallise or unmix.", "cell": "Number 5 of 6. One cell's values scatter about the glass's.", "atoms_in_the_cell": {"S": 58, "Se": 21, "Si": 21}, "structure": {"method": "A learned potential's quench, last relaxed in r²SCAN+rVV10 by our DFT code.", "cubic_cell_side_angstrom": 14.214, "positions_angstrom": {"S": [[9.63, 6.8, 13.42], [11.62, 1.41, 5.72], [11.95, 4.61, 12.36], [3.31, 9.09, 4.11], [10.73, 10.14, 12.53], [2.01, 7.65, 4.9], [7.03, 2.1, 9.04], [11.91, 7.02, 6.25], [3.97, 14.17, 2.44], [11.15, 1.71, 10.55], [13.8, 2.09, 8.27], [6.81, 8.67, 3.63], [8.78, 13.91, 1.75], [2.46, 12.97, 3.17], [11.38, 14.08, 7.06], [13.09, 2.61, 0.83], [4.16, 9.18, 9.48], [3.44, 11.41, 12.16], [0.35, 13.36, 6.3], [3.27, 1.53, 9.47], [2.13, 5.66, 7.71], [8.75, 7.0, 1.09], [0.95, 5.26, 13.89], [12.11, 5.95, 1.38], [9.86, 11.37, 9.63], [5.31, 13.58, 7.53], [3.78, 12.96, 6.38], [6.07, 3.74, 9.89], [9.67, 5.53, 4.26], [4.74, 2.68, 4.45], [5.0, 9.44, 14.16], [0.03, 10.31, 3.67], [6.56, 4.82, 2.68], [11.99, 10.66, 6.16], [6.26, 5.01, 13.67], [3.63, 3.3, 1.18], [3.39, 4.11, 11.96], [13.54, 13.48, 9.83], [8.83, 13.11, 12.53], [0.79, 4.67, 2.87], [3.66, 6.52, 1.53], [7.5, 4.51, 6.55], [8.6, 2.22, 4.2], [5.26, 0.77, 3.8], [2.35, 13.01, 11.38], [10.93, 9.05, 3.51], [5.07, 1.09, 12.14], [0.17, 2.29, 11.72], [11.55, 12.49, 3.04], [5.99, 12.62, 14.13], [4.55, 2.6, 6.51], [5.03, 6.95, 6.28], [11.68, 5.9, 4.53], [8.39, 11.93, 4.59], [12.39, 6.78, 9.8], [3.67, 5.88, 10.91], [11.25, 1.16, 12.57], [5.86, 10.37, 6.22]], "Se": [[1.83, 6.34, 9.82], [5.34, 12.61, 9.54], [2.21, 0.37, 6.43], [13.41, 10.01, 10.16], [0.85, 13.79, 0.2], [10.4, 7.78, 9.67], [9.42, 3.53, 0.66], [1.12, 10.14, 0.21], [10.96, 3.23, 6.84], [5.27, 11.13, 1.36], [7.21, 9.95, 11.24], [8.89, 10.59, 1.16], [13.56, 8.21, 8.63], [13.9, 11.89, 13.75], [2.76, 9.44, 7.76], [2.84, 9.5, 11.22], [14.07, 9.05, 1.83], [8.89, 8.81, 6.6], [0.64, 14.04, 2.53], [6.87, 8.76, 13.26], [7.87, 0.97, 5.9]], "Si": [[7.78, 5.09, 0.96], [4.03, 14.13, 10.64], [12.68, 2.69, 12.96], [13.75, 4.63, 1.14], [9.21, 3.8, 5.48], [3.0, 7.38, 6.78], [5.03, 4.91, 1.19], [10.94, 8.86, 5.65], [2.26, 4.94, 1.34], [13.39, 0.03, 7.84], [5.21, 8.7, 5.06], [12.19, 10.71, 4.02], [8.1, 12.53, 0.25], [6.67, 2.6, 6.99], [7.65, 10.0, 5.1], [4.48, 2.66, 10.83], [13.24, 1.35, 10.18], [9.46, 12.13, 2.73], [9.1, 11.2, 11.63], [11.14, 9.83, 10.45], [10.82, 5.16, 14.08]]}}, "density": {"method": "The volume that VASP's r²SCAN+rVV10 gave after the learned potential's quench.", "known_error": "It was about 4% under the measured density in 32 chalcogenide glasses and films.", "g_per_cm3": 2.37}, "thermal_conductivity": {"method": "Calculated by the harmonic theory of Allen and Feldman, in r²SCAN+rVV10 without spin, by our plane-wave PAW DFT code. That relaxed the cell's atoms again at its volume, to 0.003 eV/Å, and found its force constants by perturbation theory, at 300 eV and Γ. They were interpolated to 4×4×4 wavevectors, with the long-ranged forces of the Born charges. A mode's diffusivity sums its couplings to the others by the heat flux, and we gave that sum's delta function a Gaussian's standard deviation of 0.66 meV, which is four spacings of the lower half of the modes. The modes have Bose–Einstein statistics, and the structure is frozen at every temperature. Anharmonicity, the long free paths of sound waves, any electrons' heat and a film's interfaces are left out.", "known_error": "It usually reads low, and it failed its check on changes. For about 35 chalcogenide glasses and films at room temperature, it gave a median of about 0.75 of the measured value, and 0.6 to 1.15 for eight in ten. Most bulk selenides read about 0.7, as did Ge₂Sb₂Te₅, the best-measured film, while one laboratory's films and two Te-rich glasses mostly read high. It followed the changes among bulk Ge–Ga–Se glasses, but among like tellurides it did worse than assuming none. Other temperatures are unchecked, and many such glasses soften or crystallise below 600 K.", "at_300_k_w_per_m_k": 0.172, "along_x_y_and_z_at_300_k_w_per_m_k": [0.261, 0.118, 0.138], "by_temperature_w_per_m_k": {"100 K": 0.138, "150 K": 0.153, "200 K": 0.162, "250 K": 0.168, "300 K": 0.172, "400 K": 0.177, "500 K": 0.179, "600 K": 0.181}}, "dielectric_response": {"method": "Perturbation theory in r²SCAN+rVV10 by our DFT code, on one shifted k-point, with the ions' part from the harmonic modes at Γ. One soft mode can dominate that part in a cell.", "known_error": "These weren't checked against measurements, and defect levels in a quenched cell's gap can inflate them. In 99 chalcogenide cells the electronic constant was a median 6% above that of a method in VASP, and the static one 9%.", "electronic_dielectric_constant": 4.14, "static_dielectric_constant": 4.98, "mean_born_charges_e": {"S": -0.77, "Se": -0.18, "Si": 2.32}}, "run_times": ["r²SCAN+rVV10 relaxation, perturbation theory with a field and Allen–Feldman sums in our DFT code (100 atoms): 853 s on 16 vCPUs (AMD EPYC)."]}